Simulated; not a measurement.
{"formula": "La3Cu3As4", "space_group": "I-43d", "property": "electric field gradients and quadrupole couplings", "method": {"name": "r²SCAN", "program": "dft", "known_error": "In our tests on 74 crystals, 83 quadrupole couplings of various elements lay typically 10% from the measured ones, and within 25% four times in five, though small ones can be far off."}, "notes": ["The gradients are for atoms at rest. Vzz is the tensor's principal value of largest size. A coupling is the size of eQVzz/h, for the isotope's tabulated quadrupole moment Q (Stone, IAEA, INDC(NDS)-0833, 2021)."], "values": {"sites": {"La": {"Vzz_1e21_V_per_m2": 5.76, "asymmetry": 0.0, "isotope": "139La", "quadrupole_coupling_size_MHz": 28.7, "highest_NQR_line_MHz": 6.15}, "Cu": {"Vzz_1e21_V_per_m2": -2.05, "asymmetry": 0.0, "Vzz_axis": "along ⟨100⟩", "isotope": "63Cu", "quadrupole_coupling_size_MHz": 10.9, "highest_NQR_line_MHz": 5.46}, "As": {"Vzz_1e21_V_per_m2": -13.6, "asymmetry": 0.0, "isotope": "75As", "quadrupole_coupling_size_MHz": 102, "highest_NQR_line_MHz": 51.2}}}, "structure": {"cell": {"a": 9.44}, "sites": [["La", "12a", 0.375, 0, 0.25], ["Cu", "12b", 0.875, 0, 0.25], ["As", "16c", 0.0751, 0.0751, 0.0751]], "relaxed_in": "r²SCAN", "starting_structure": "a calculated one from the Open Quantum Materials Database"}, "ground_state": {"method": "r²SCAN", "program": "dft", "energy_above_hull_meV_per_atom": 106, "magnetic_order": "none"}, "notes_on_the_results": {"notes": ["Among the atoms of Cu, Vzz lies along 3 different directions.", "By Löwdin's projections, Cu's d orbitals hold 9.69 electrons, and dxy + dx²−y² − (dxz + dyz)/2 − dz² is 0.00, with z along the axis of Vzz. These counts move charge from anions to cations, so they compare only between sites with like neighbours, and to about 0.03 electron. A positive imbalance makes Vzz more positive, but uneven p orbitals, which aren't counted, often outweigh it.", "The remaining notes are on the crystal's structure and ground state.", "At its size, the gap in r²SCAN is typically 20 to 40% too narrow, by our tests, and can be under half the real one."]}, "run_times": {"this_property": ["r²SCAN single point with electric field gradients (20 atoms, 5×5×5 k-mesh): 39 s on 4 vCPUs (Intel Xeon).", "r²SCAN single point (20 atoms, 5×5×5 k-mesh): 76 s on 4 vCPUs (Intel Xeon).", "Together these used 7.7 vCPU-minutes."]}}